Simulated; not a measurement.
{"formula": "SrCaAg2F6", "space_group": "P2_1/c", "property": "band gap under pressure", "method": {"name": "r²SCAN, from cells of slightly less and more volume with the shape and atoms relaxed, at 0 K", "program": "dft", "known_error": "In our tests of r²SCAN on nine mostly stiff crystals without moments, the gap's dE/d ln V was on average 1.0 eV from the measured one and its dE/dP 7 meV per GPa, though a soft crystal's error per GPa can be many times that."}, "notes": ["The remaining notes are on the crystal's structure and ground state.", "r²SCAN puts Cu's and Ag's filled d levels too high, so such a compound's gap is typically 1 to 2 eV too narrow, and can close."], "values": {"gap_slope_with_pressure_meV_per_GPa": -17.6, "gap_slope_with_log_volume_eV": 1.04, "least_direct_gap_slope_with_log_volume_eV": 1.1, "hydrostatic_bulk_modulus_GPa": 59.2}, "structure": {"cell": {"a": 5.97, "b": 6.201, "c": 10.456, "beta": 124.26}, "sites": [["Ag", "4e", 0.2695, 0.0609, 0.7504], ["Sr", "2a", 0, 0, 0], ["Ca", "2d", 0.5, 0, 0.5], ["F", "4e", 0.1291, 0.0834, 0.2608], ["F", "4e", 0.262, 0.6778, 0.0709], ["F", "4e", 0.4051, 0.1957, 0.0765]], "relaxed_in": "r²SCAN", "starting_structure": "a calculated one from the Alexandria database"}, "ground_state": {"method": "r²SCAN", "program": "dft", "energy_above_hull_meV_per_atom": 94, "band_gap_eV": 2.68, "magnetic_order": "none"}, "notes_on_the_results": {"notes": ["With 2% less and more volume (steps of 0.02 in ln V), and the shape and atoms relaxed, the pressure changes by +1.22 and −1.14 GPa, which is a bulk modulus of 59.2 GPa. Each 1% of volume changes a by 0.50%, b by 0.07% and c by 0.46%, and the angles too.", "The r²SCAN gap changes by −19 meV when squeezed and by +23 meV when stretched, so dE/d ln V is 1.04 eV and dE/dP is −17.6 meV per GPa.", "The least direct gap changes by −20 meV when squeezed and by +24 meV when stretched, so its dE/d ln V is 1.10 eV and its dE/dP is −18.5 meV per GPa."]}, "run_times": {"this_property": ["r²SCAN relaxation in a fixed cell, 9 runs (20 atoms, 120 k-points): from 11 s (1 step) to 38 s (3 steps) on 16 vCPUs, summing to 2.8 min.", "r²SCAN single point with band energies, 3 runs (20 atoms, 36 k-points): from 9 s (bands at 81 k-points) to 13 s (bands at 49 k-points) on 16 vCPUs, summing to 32 s.", "Together these used 54 vCPU-minutes."]}}